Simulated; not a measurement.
{"title": "Selective deposition: binding and first reactions of SiMe₂(tBu)(NMe₂) [(tert-butyl)(dimethylamino)dimethylsilane] on bare Ru(0001)", "notation": "A star marks what is bound to the surface. Me is methyl, tBu is tert-butyl and NMe₂ is dimethylamido.", "series": [{"series": "Selective deposition: SiMe₂(tBu)(NMe₂) [(tert-butyl)(dimethylamino)dimethylsilane] on each surface", "what_changes": "the surface"}, {"series": "Selective deposition: each inhibitor on bare Ru(0001)", "what_changes": "the inhibitor"}], "method": {"slab": "The slab was cut from the bulk crystal, with 4 atomic layers. The lowest 2 are held at the bulk's places. For this record DFT relaxed all but the 32 held atoms of the slab's 64 (Ru₆₄), in a periodic cell of 10.79 by 10.79 Å at 120° (1.01 nm²) that is 27.5 Å high.", "dft": "Plane-wave PAW DFT, with a cutoff of 510 eV (around which the plane waves fade out), a 3×3 mesh of k-points shifted from Γ by 0.5 and 0.5 of a step, Gaussian smearing of 0.2 eV and a dipole correction. Each gas is one molecule in a box, at the same cutoff. Structures were converged on r²SCAN+rVV10's own forces, to 0.03 eV/Å unless a doubt says otherwise, by our optimiser, in which a learned potential only chooses the next point. Each energy is then a single point with a search for lower electronic states, magnetic ones included. The values in optB88-vdW, rev-vdW-DF2 and RPBE are such single points on r²SCAN+rVV10's structures, and not those methods' own minima or saddles. RPBE has no dispersion term, so can put a state that dispersion binds, as it does a large adsorbed molecule, far too high.", "search_for_poses": "Poses of the whole molecule were proposed by the learned potential PET-MAD-S 1.6.0 and another learned potential, from 240 starts and by brief heating. DFT relaxed 6 of the lowest. The bound state is the lowest that stayed whole, of those and of the reactions' own starts, and a lower one may exist.", "search_for_reactions": "The sorts of reaction were chosen by rule, from the molecule's groups and the face's sites. Each was searched with the potential PET-MAD (PET-MAD-S 1.6, learned from r²SCAN without spin), with D3(BJ) added, from many docked starts at a few sites of each kind and from the lowest poses, by climbing from half-made bonds and by driving them. DFT followed the likeliest paths of the likeliest sorts, going by their tops and by how firmly their products are held. A product is its own path's, and a lower one may lie at another site. A saddle has a negative curvature in DFT, and was followed down on both sides. No barrier was searched for between the gas, the bound state and a path's own start. A lower path, or another reaction altogether, may exist.", "warnings": "The optimiser's points go through the program's interface for dynamics, which can warn of a trajectory's energy whenever the search jumps to an unrelated structure. A real change of electronic state at a given structure shows against its single point, and is then listed as a doubt.", "states": "All of these are r²SCAN+rVV10's, unless a key names another method. An atom's number is its place in the cell, and a bonded neighbour is any atom within about 1.3 times the sum of the covalent radii, which at a saddle can be a mere contact. Energies count from the surface before the step, with any arriving gas far away. An imaginary wavenumber is from DFT's curvature along a direction that the optimiser's model gave, so its size is a lower limit. Where a molecule has no bound empty level, its LUMO is a state of its box. A d band's centre is taken from 10 eV below the Fermi level to 5 eV above. The dipole is the whole cell's, and is positive where its positive end is on top. Lists of vibrations hold the other atoms still, and so can give a smaller imaginary one. Positions are those of the molecule and the atoms that hold it, with the vacuum along +z."}, "known_errors": ["This method's transition states missed our check against measurements: r²SCAN+rVV10 put 18 of 19, mostly of small molecules on silicon and metals, lower against the gas than experiments do, and was off by 0.38 eV on average (76% of their mean size, or 3.7 decades in a rate at 250 °C), and rev-vdW-DF2 by 0.30 eV (59%). A second check judged r²SCAN+rVV10's mean errors by pass marks that we fixed beforehand. Its measurements are mostly of small molecules, and its desorptions mostly of weakly bound ones, near 200 K. The 55 free-energy barriers to desorption from metals were 22% off, mostly too high, which passes, but is no better than guessing one value for all (rev-vdW-DF2 was 30% off, mostly too low, and misses). Without Au and Ag r²SCAN+rVV10's error is 32%, which would miss. The 31 on bare oxides and graphite were 18% off, which passes (rev-vdW-DF2 was 29% off, and misses). The 20 prefactors of desorption were 1.5 decades off, mostly too high, which only just passes, but is no better than guessing one value for all. The 16 free-energy barriers to a first reaction on metals were 26% off, mostly too low, which misses (rev-vdW-DF2 was 26% off, mostly too low, and misses). The 14 free-energy barriers to a layer's decomposition on metals were 51% off, mostly too high, which misses, and is no better than guessing one value for all (rev-vdW-DF2 was 50% off, and misses). The worst was four times too high, in a perfect layer that left its fragments no free site, and 3 more layers gave no value. The 10 chances that a precursor reacts at a collision were 4.2 decades off, too high in 8, which misses, and is no better than guessing one value for all (rev-vdW-DF2 was 4.0 decades off, too high in 8, and misses). About half of those references are our estimates from the dose that saturates a face, whereas the calculation is for its best site. The 12 chances that H₂ or CH₄ reacts at a collision with a metal were 1.6 decades off, too high in 12, which passes (rev-vdW-DF2 was 1.0 decades off, too high in 10, and passes). The 43 full layers' densities were 27% off, which misses. On metals the outcome was right for 42 of 43 molecules that react on heating, and 18 of 27 that leave whole, which misses. Another 5 of its slowest cases hadn't ended. No rate was checked for a precursor of Mo, Ru or Hf, on a native oxide, or for any precursor on a layer.", "In r²SCAN+rVV10, 39 bound states moved by 0.02 eV on average (1% of the binding), and by 0.2 eV at most. The tops of 34 fastest reactions moved by 0.11 eV (11% of the barrier): four were lower by 0.1 to 0.5 eV, and three were higher, the worst by 0.8 and 1.2 eV. Once a slower reaction's top fell by 0.5 eV, which made it the fastest. Both searches share their potentials and their rules for sites, so they can miss the same path.", "Outside the rates, energies are electronic ones, extrapolated to no smearing, with no zero-point, thermal or entropy terms and no spin–orbit coupling. They hold for this slab and coverage, and the slab's size wasn't varied for this case.", "The face is one ideal slab, without steps, defects or impurities other than any that its description names, and it carries one such molecule in each cell.", "These are calculated steps on ideal slabs, and no forecast of whether or where a film grows, even where the methods agree. A rule that we built on such steps called 22 of 50 published cases of selective deposition rightly (44%), where always saying “no selectivity” gets 25."], "binding": {"value": {"quantity": "adsorption energy, which is negative where it binds. With its sign turned it's the barrier to desorption, if none lies in the way of adsorption", "eV": {"r²SCAN+rVV10": -1.36, "optB88-vdW": -1.03, "rev-vdW-DF2": -0.98, "RPBE": 0.96}, "agreement": "The slab's 3 methods with dispersion agree on the sign, and span 0.38 eV, or 28% of r²SCAN+rVV10's value. RPBE, without dispersion, has the opposite sign to r²SCAN+rVV10."}, "relaxed_poses_above_the_lowest_in_r²SCAN+rVV10_eV": "0.00, 0.00, 0.02, 0.08, 0.21, 0.22. These are the relaxations' own energies, before any search for a lower magnetic state.", "held_by": "1 bond between its N and the face's Ru", "shortest_distances_Å": {"its N to the face's Ru": 2.41}, "its_most_stretched_bond": "Si–N, by 5%", "states": {"the surface alone": {"bonded_neighbours_Å": {"Ru49": "9 Ru at 2.57 to 2.70", "Ru52": "9 Ru at 2.57 to 2.70"}, "bader_charges_e": {"Ru49": -0.06, "Ru52": -0.06}, "work_function_eV": 5.15, "d_band_centres_from_the_fermi_level_eV": {"Ru49": -1.65, "Ru52": -1.65}, "dipole_e_Å": 0.02}, "the free molecule": {"bonded_neighbours_Å": {"Si65": "N88 1.73, C66 1.87, C70 1.87, C75 1.91", "H71": "C70 1.09", "N88": "C87 1.45, C89 1.45, Si65 1.73"}, "bader_charges_e": {"Si65": 2.99, "H71": 0.0, "N88": -1.53}, "homo_lumo_gap_eV": {"r²SCAN+rVV10": 4.62}}, "the bound molecule": {"bonded_neighbours_Å": {"Ru49": "N88 2.41, 9 Ru at 2.64 to 2.75", "Ru52": "9 Ru at 2.59 to 2.74", "Si65": "N88 1.82, C70 1.86, C66 1.86, C75 1.92", "H71": "C70 1.12", "N88": "C87 1.47, C89 1.48, Si65 1.82, Ru49 2.41"}, "bader_charges_e": {"Ru49": 0.07, "Ru52": 0.0, "Si65": 2.95, "H71": 0.0, "N88": -1.4, "sum over the atoms from the gas": 0.03}, "work_function_eV": 3.47, "dipole_e_Å": 0.94}}, "vibrations": {"method": "r²SCAN+rVV10, harmonic, with imaginary wavenumbers written as negative", "moving_atoms": "C8H21NSi", "zero_point_energy_less_the_reactants_eV": -0.01, "wavenumbers_per_cm": [3103, 3100, 3094, 3085, 3077, 3068, 3068, 3066, 3062, 3054, 3048, 2998, 2997, 2994, 2989, 2988, 2970, 2916, 2859, 2802, 2611, 1509, 1502, 1501, 1493, 1486, 1479, 1477, 1475, 1471, 1448, 1435, 1424, 1419, 1418, 1407, 1391, 1388, 1383, 1380, 1269, 1226, 1219, 1205, 1192, 1190, 1143, 1119, 1075, 1026, 1023, 1017, 954, 951, 942, 913, 836, 825, 792, 779, 719, 690, 679, 614, 553, 445, 416, 402, 396, 360, 355, 345, 335, 314, 310, 290, 263, 248, 242, 234, 223, 212, 209, 196, 187, 184, 116, 85, 78, 74, 41, 34, 25]}, "positions_Å": "Ru49 1.33 0.80 12.41; Ru52 2.70 -1.57 12.33; Si65 2.34 0.09 15.77; C66 3.88 1.13 15.71; H67 4.75 0.52 15.93; H68 3.86 1.96 16.42; H69 4.04 1.57 14.71; C70 2.59 -1.58 15.00; H71 3.41 -1.48 14.23; H72 1.67 -2.00 14.57; H73 3.00 -2.34 15.67; C74 1.35 1.02 18.35; C75 1.87 -0.22 17.61; C76 3.19 -0.65 18.28; C77 0.86 -1.37 17.78; H78 1.28 0.80 19.42; H79 2.02 1.87 18.25; H80 0.36 1.33 18.02; H81 3.92 0.16 18.29; H82 2.98 -0.94 19.32; H83 3.64 -1.51 17.79; H84 -0.13 -1.12 17.39; H85 1.20 -2.28 17.29; H86 0.74 -1.59 18.85; C87 -0.28 0.42 15.11; N88 1.06 0.95 14.80; C89 1.04 2.39 15.14; H90 -0.56 0.62 16.15; H91 -1.04 0.92 14.49; H92 -0.33 -0.66 14.92; H93 1.98 2.87 14.86; H94 0.22 2.89 14.59; H95 0.86 2.56 16.21"}, "reactions": [{"sort": "scission of one of its C–H bonds", "equation": "SiMe₂(tBu)(NMe₂) → C₈H₂₀NSi* + H*, by C–H scission", "reacting_bonds": {"where_the_path's_search_began": "at a C bonded to three H and one Si, over one Ru atom", "bonds_to_break": ["C70–H72"], "pairs_that_the_search_drew_together": ["H72–Ru55", "C70–Ru55"]}, "outcome": "One saddle was found on the path. The product has a lower form, which a learned potential found and DFT relaxed, and the way to it wasn't calculated. The reaction energy is that form's.", "values": [{"quantity": "barrier, from the bound molecule to the highest saddle", "eV": {"r²SCAN+rVV10": 0.33, "optB88-vdW": 0.47, "rev-vdW-DF2": 0.36, "RPBE": 0.63}, "agreement": "The slab's 3 methods with dispersion span 0.14 eV, or 42% of r²SCAN+rVV10's value."}, {"quantity": "energy of the highest saddle, from the reactants apart", "eV": {"r²SCAN+rVV10": -1.03, "optB88-vdW": -0.57, "rev-vdW-DF2": -0.62, "RPBE": 1.58}, "agreement": "The slab's 3 methods with dispersion agree on the sign, and span 0.46 eV, or 45% of r²SCAN+rVV10's value. RPBE, without dispersion, has the opposite sign to r²SCAN+rVV10."}, {"quantity": "reaction energy with all the products on the surface, from the reactants apart", "eV": {"r²SCAN+rVV10": -2.22, "optB88-vdW": -1.65, "rev-vdW-DF2": -1.76, "RPBE": 0.52}, "agreement": "The slab's 3 methods with dispersion agree on the sign, and span 0.57 eV, or 26% of r²SCAN+rVV10's value. RPBE, without dispersion, has the opposite sign to r²SCAN+rVV10."}], "states": [{"state": "the path's start", "is": "a minimum", "energy_eV": -1.36, "lengths_Å": {"C70–H72": 1.12, "H72–Ru55": 2.03, "C70–Ru55": 2.69}, "bonded_neighbours_Å": {"Ru55": "9 Ru at 2.59 to 2.74", "C70": "H71 1.09, H73 1.10, H72 1.12, Si65 1.86", "H72": "C70 1.12"}, "bader_charges_e": {"Ru55": 0.0, "C70": -0.82, "H72": -0.01, "sum over the atoms from the gas": 0.03}, "work_function_eV": 3.47, "dipole_e_Å": 0.95, "other_bonds_since_the_reactants": "Ru50–N88 formed"}, {"state": "the saddle", "is": "a saddle", "energy_eV": -1.03, "lengths_Å": {"C70–H72": 1.43, "H72–Ru55": 1.71, "C70–Ru55": 2.3}, "imaginary_wavenumber_per_cm": 848, "bonded_neighbours_Å": {"Ru55": "H72 1.71, C70 2.30, 9 Ru at 2.63 to 2.75", "C70": "H73 1.09, H71 1.10, Si65 1.85, Ru55 2.30", "H72": "Ru55 1.71"}, "bader_charges_e": {"Ru55": 0.06, "C70": -0.95, "H72": -0.01, "sum over the atoms from the gas": -0.14}, "work_function_eV": 3.53, "dipole_e_Å": 0.91, "other_bonds_since_the_reactants": "Ru50–N88 formed"}, {"state": "the path's end", "is": "a minimum", "energy_eV": -1.51, "lengths_Å": {"C70–H72": 2.26, "H72–Ru55": 1.92, "C70–Ru55": 2.16}, "bonded_neighbours_Å": {"Ru55": "H72 1.92, C70 2.16, 9 Ru at 2.64 to 2.80", "C70": "H73 1.10, H71 1.10, Si65 1.82, Ru55 2.16", "H72": "Ru59 1.80, Ru60 1.80, Ru55 1.92"}, "bader_charges_e": {"Ru55": 0.18, "C70": -1.03, "H72": -0.24, "sum over the atoms from the gas": -0.47}, "work_function_eV": 3.76, "dipole_e_Å": 0.78, "other_bonds_since_the_reactants": "Ru50–N88, Ru59–H72 and Ru60–H72 formed"}, {"state": "the settled product", "bonded_neighbours_Å": {"Ru55": "H73 1.91, C70 2.29, 9 Ru at 2.57 to 2.74", "C70": "H71 1.12, H73 1.16, Si65 1.88, Ru51 2.17, Ru55 2.29, Ru56 2.48", "H72": "Ru64 1.89, Ru60 1.90, Ru59 1.91"}, "bader_charges_e": {"Ru55": 0.06, "C70": -1.08, "H72": -0.3}, "work_function_eV": 3.65, "dipole_e_Å": 0.84}], "vibrations_at_its_top": {"method": "r²SCAN+rVV10, harmonic, with imaginary wavenumbers written as negative", "moving_atoms": "C8H21NSi", "zero_point_energy_less_the_reactants_eV": -0.14, "wavenumbers_per_cm": [3101, 3095, 3094, 3085, 3069, 3061, 3061, 3057, 3049, 3042, 3023, 3006, 2997, 2993, 2992, 2985, 2983, 2912, 2865, 2697, 1648, 1508, 1502, 1501, 1488, 1479, 1477, 1476, 1468, 1463, 1448, 1428, 1423, 1415, 1399, 1386, 1384, 1375, 1370, 1256, 1228, 1211, 1201, 1190, 1152, 1119, 1086, 1084, 1054, 1025, 1023, 1017, 952, 949, 940, 914, 821, 787, 764, 726, 685, 635, 615, 555, 524, 461, 407, 401, 383, 375, 350, 347, 340, 333, 321, 294, 273, 259, 253, 241, 231, 221, 209, 195, 184, 123, 119, 102, 82, 50, 47, 30, -847]}, "positions_Å": {"the saddle": "Ru50 0.00 3.10 12.39; Ru55 1.35 5.45 12.38; Si65 0.24 4.63 15.39; C66 -1.36 5.55 15.18; H67 -1.19 6.63 15.18; H68 -2.05 5.32 16.00; H69 -1.98 5.30 14.29; C70 1.74 5.43 14.65; H71 1.85 6.36 15.21; H72 2.34 6.16 13.58; H73 2.63 4.83 14.89; C74 2.05 4.27 17.63; C75 0.60 4.62 17.29; C76 -0.33 3.71 18.11; C77 0.35 6.07 17.76; H78 2.19 4.31 18.71; H79 2.33 3.26 17.31; H80 2.76 4.97 17.18; H81 -0.12 2.65 17.95; H82 -0.18 3.91 19.18; H83 -1.39 3.89 17.89; H84 0.95 6.80 17.21; H85 -0.69 6.36 17.69; H86 0.64 6.15 18.82; C87 1.09 2.05 15.13; N88 0.01 2.96 14.70; C89 -1.27 2.36 15.12; H90 1.03 1.85 16.21; H91 0.98 1.08 14.61; H92 2.07 2.47 14.89; H93 -2.12 2.96 14.79; H94 -1.37 1.36 14.68; H95 -1.32 2.24 16.21", "the settled product": "Ru50 -0.01 3.09 12.39; Ru51 -1.33 5.47 12.33; Ru55 1.34 5.47 12.29; Ru56 -0.01 7.78 12.32; Ru59 4.06 5.44 12.32; Ru60 2.71 7.81 12.32; Ru64 5.41 7.79 12.32; Si65 -0.70 4.73 15.28; C66 -2.55 4.52 15.49; H67 -3.03 5.50 15.41; H68 -2.79 4.10 16.47; H69 -3.01 3.89 14.72; C70 -0.07 5.97 14.02; H71 -0.13 7.01 14.43; H72 4.05 7.02 13.39; H73 1.05 5.72 14.16; C74 1.40 5.83 16.96; C75 -0.06 5.33 16.99; C76 -0.21 4.28 18.10; C77 -0.95 6.53 17.35; H78 1.65 6.25 17.94; H79 2.12 5.04 16.75; H80 1.54 6.62 16.22; H81 0.47 3.43 17.97; H82 0.02 4.74 19.07; H83 -1.23 3.89 18.16; H84 -0.93 7.31 16.58; H85 -1.99 6.24 17.50; H86 -0.59 6.98 18.28; C87 1.42 2.95 15.16; N88 0.01 3.14 14.73; C89 -0.75 1.98 15.27; H90 1.50 2.90 16.25; H91 1.80 2.01 14.75; H92 2.05 3.76 14.79; H93 -1.79 2.02 14.95; H94 -0.30 1.05 14.90; H95 -0.71 1.97 16.37"}}, {"sort": "scission of its Si–NMe₂ bond", "equation": "SiMe₂(tBu)(NMe₂) → SiMe₂(tBu)* + NMe₂*", "reacting_bonds": {"where_the_path's_search_began": "with only the ligand brought to a Ru atom bonded to nine Ru", "bonds_to_break": ["Si65–N88"], "pairs_that_the_search_drew_together": ["N88–Ru49"]}, "outcome": "One saddle was found on the path. Another proposed path has a saddle 1.21 eV lower in r²SCAN+rVV10, but was passed over, as its product was poorer or its other stages higher or not found. The product has a lower form, which a learned potential found and DFT relaxed, and the way to it wasn't calculated. The reaction energy is that form's.", "doubts": ["Some of these results are doubtful; see the notes after them."], "values": [{"quantity": "barrier, from the bound molecule to the highest saddle", "eV": {"r²SCAN+rVV10": 1.24, "optB88-vdW": 1.34, "rev-vdW-DF2": 1.23, "RPBE": 1.85}, "agreement": "The slab's 3 methods with dispersion span 0.11 eV, or 9% of r²SCAN+rVV10's value."}, {"quantity": "energy of the highest saddle, from the reactants apart", "eV": {"r²SCAN+rVV10": -0.12, "optB88-vdW": 0.3, "rev-vdW-DF2": 0.25, "RPBE": 2.81}, "agreement": "The slab's 3 methods with dispersion disagree on the sign, and span 0.42 eV, or 350% of r²SCAN+rVV10's value. RPBE, without dispersion, has the opposite sign to r²SCAN+rVV10."}, {"quantity": "reaction energy with all the products on the surface, from the reactants apart", "eV": {"r²SCAN+rVV10": -2.34, "optB88-vdW": -1.76, "rev-vdW-DF2": -1.85, "RPBE": 0.64}, "agreement": "The slab's 3 methods with dispersion agree on the sign, and span 0.58 eV, or 25% of r²SCAN+rVV10's value. RPBE, without dispersion, has the opposite sign to r²SCAN+rVV10."}], "states": [{"state": "the saddle", "is": "a saddle", "energy_eV": -0.12, "lengths_Å": {"Si65–N88": 2.07, "N88–Ru49": 2.18}, "imaginary_wavenumber_per_cm": 60, "bonded_neighbours_Å": {"Ru49": "N88 2.18, 9 Ru at 2.61 to 2.74", "Si65": "C66 1.90, C70 1.91, C75 2.08, N88 2.07", "N88": "C87 1.45, C89 1.47, Si65 2.07, Ru49 2.18"}, "bader_charges_e": {"Ru49": 0.17, "Si65": 2.38, "N88": -1.23, "sum over the atoms from the gas": -0.22}, "work_function_eV": 3.81, "dipole_e_Å": 0.75, "other_bonds_since_the_reactants": "Ru51–H83 and Ru55–H85 formed"}, {"state": "the settled product", "bonded_neighbours_Å": {"Ru49": "N88 2.16, 9 Ru at 2.58 to 2.79", "Si65": "C66 1.92, C70 1.92, C75 1.95, Ru55 2.39, Ru50 2.87, Ru54 2.87", "N88": "C89 1.46, C87 1.46, Ru52 2.13, Ru49 2.16"}, "bader_charges_e": {"Ru49": 0.15, "Si65": 2.21, "N88": -1.05}, "work_function_eV": 3.78, "dipole_e_Å": 0.76}], "notes_on_the_results": {"doubts": ["In the saddle the molecule comes within 3.0 Å of its periodic image, so the values are those of a crowded layer."]}}], "rates": {"about": "Rates are by transition-state theory, from each named method's energies on r²SCAN+rVV10's structures, with a value for each temperature. The spread is the range of the methods' logarithms. rev-vdW-DF2 and optB88-vdW are close kin, so their agreement shows little. Gases are ideal, with their translation, rigid rotation, symmetry number and spin. Calculated vibrations are r²SCAN+rVV10's harmonic ones, of the whole molecule and of the surface's light atoms that it engages. A small imaginary one counts as real, and any under 50 cm⁻¹ is raised to that. Estimated vibrations come from a rule of ours, which turns a gas's rigid motions into soft vibrations and is fitted to calculated ones, so their prefactors are only typical ones. On 919 calculated states, most of them outside that fit, it misses the free energy's thermal part by 12% on average (about 13-fold in a rate at 280 °C), and by far more with bulky ligands, so it's shifted to match a like calculated state where there is one. Every site is taken to cover 0.2 nm², to match the calculated one, to ignore its neighbours and to trap each molecule that strikes it while it's empty. Desorption follows from that by detailed balance. “At once” marks a constant over kT/h, about 10¹³ s⁻¹, where this theory fails and no spread is given. A reaction's rate is how fast an unreacted site is converted for good, if that were its only reaction. A product can fall back until its by-product leaves, or until a further step uses it up, which is assumed to take a second. Only the time that a site spends unreacted is counted, so a rate can exceed that step's. An H atom that splits off an arriving molecule on a metal is assumed not to return. The rate includes the wait for a molecule, so it can't exceed the collisions, and methods that all reach that limit may still differ on the barrier. Tunnelling, other conformers and a weakly bound molecule's free gliding are left out, so the spread isn't the whole error. These are single steps on an ideal face, and not rates of growth.", "celsius": [150, 250, 350, 450], "gas_pressure_Pa": 10, "log10_collisions_with_a_site_per_second": [4.3, 4.3, 4.2, 4.2], "the_whole_molecule": {"vibrations": "calculated", "entropy_of_adsorption_J_per_mol_K_at_250_C_and_1_bar": -226, "desorption": {"log10_prefactor_per_second_at_250_C": 19.8, "arrhenius_activation_energy_eV_at_250_C": {"r²SCAN+rVV10": 1.33, "rev-vdW-DF2": 0.95, "optB88-vdW": 1.0}, "log10_rate_constant_per_second": {"r²SCAN+rVV10": [3.9, 7.0, 9.0, 10.5], "rev-vdW-DF2": [8.5, 10.7, 12.2, "at once"], "optB88-vdW": [7.9, 10.2, 11.7, 12.8], "spread": [4.6, 3.7, 3.2, null]}}, "log10_share_of_sites_taken_if_it_did_not_react": {"r²SCAN+rVV10": [-0.2, -2.7, -4.8, -6.3], "rev-vdW-DF2": [-4.2, -6.5, -7.9, -9.0], "optB88-vdW": [-3.6, -5.9, -7.5, -8.6], "spread": [4.0, 3.8, 3.1, 2.7]}}, "reactions": [{"equation": "SiMe₂(tBu)(NMe₂) → C₈H₂₀NSi* + H*, by C–H scission", "note": "By r²SCAN+rVV10 at 350 °C its H could return within a second, so its rate holds only if that H is carried off.", "vibrations": "calculated", "over_its_transition_state_from_the_bound_molecule": {"log10_prefactor_per_second_at_250_C": 12.6, "arrhenius_activation_energy_eV_at_250_C": {"r²SCAN+rVV10": 0.22, "rev-vdW-DF2": 0.25, "optB88-vdW": 0.36}, "log10_rate_constant_per_second": {"r²SCAN+rVV10": [9.9, 10.4, 10.7, 11.0], "rev-vdW-DF2": [9.6, 10.1, 10.5, 10.8], "optB88-vdW": [8.3, 9.1, 9.7, 10.1], "spread": [1.6, 1.3, 1.0, 0.9]}}, "log10_reverse_rate_constant_per_second": {"r²SCAN+rVV10": [-1.0, 1.7, 3.6, 5.0], "rev-vdW-DF2": [-0.5, 2.2, 4.0, 5.3], "optB88-vdW": [0.2, 2.7, 4.4, 5.7], "spread": [1.2, 1.0, 0.8, 0.7]}, "log10_chance_that_a_colliding_molecule_reacts_before_it_leaves": {"r²SCAN+rVV10": [0.0, 0.0, 0.0, -0.1], "rev-vdW-DF2": [0.0, -0.7, -1.6, -2.4], "optB88-vdW": [-0.1, -1.1, -2.1, -2.7], "spread": [0.1, 1.1, 2.1, 2.6]}, "log10_rate_per_site_per_second_if_it_were_the_only_reaction": {"r²SCAN+rVV10": [4.3, 4.3, 4.2, 4.1], "rev-vdW-DF2": [4.3, 3.6, 2.6, 1.8], "optB88-vdW": [4.2, 3.1, 2.2, 1.5], "spread": [0.1, 1.2, 2.0, 2.6]}}, {"equation": "SiMe₂(tBu)(NMe₂) → SiMe₂(tBu)* + NMe₂*", "vibrations": "calculated and estimated", "over_its_transition_state_from_the_bound_molecule": {"log10_prefactor_per_second_at_250_C": 12.6, "log10_rate_constant_per_second": {"r²SCAN+rVV10": [-1.6, 1.1, 3.0, 4.3], "rev-vdW-DF2": [-1.4, 1.2, 3.1, 4.4], "optB88-vdW": [-2.7, 0.2, 2.2, 3.6], "spread": [1.3, 1.0, 0.9, 0.8]}}, "log10_rate_per_site_per_second_if_it_were_the_only_reaction": {"r²SCAN+rVV10": [-1.7, -1.6, -1.9, -2.0], "rev-vdW-DF2": [-5.7, -5.2, -4.9, -4.6], "optB88-vdW": [-6.3, -5.7, -5.3, -5.0], "spread": [4.6, 4.1, 3.4, 3.0]}}]}, "run_times": ["placing of the adsorbate's starts, by geometry alone: 3 s on 4 vCPUs (AMD EPYC).", "relaxations with a learned potential, and not DFT, 2 runs (95 atoms): 3 to 49 s each on one shared H100.", "anneals by molecular dynamics, and relaxations with a learned potential, and not DFT, 3 runs (95 atoms): 38 to 65 s each on one shared H100.", "search for poses with the learned potential PET-MAD-S 1.6.0 and D3 (95 atoms): 1,552 s on 16 vCPUs (AMD EPYC).", "r²SCAN+rVV10 relaxation, with the learned potential PET-MAD choosing the steps, 9 runs (64 to 95 atoms): 88 to 836 s each on 16 vCPUs (AMD EPYC, Intel Xeon).", "r²SCAN+rVV10 single point, with a search for lower electronic states, 10 runs (64 to 95 atoms): 663 to 2,333 s each on 16 vCPUs (AMD EPYC, Intel Xeon).", "r²SCAN+rVV10 relaxation of a molecule in the DFT code, with the learned potential PET-MAD choosing the steps (31 atoms): 48 s on 8 vCPUs (AMD EPYC).", "r²SCAN+rVV10 single point of a molecule in the DFT code, with a search for lower electronic states (31 atoms): 47 s on 8 vCPUs (AMD EPYC).", "search for the step's paths with the learned potential PET-MAD and D3(BJ), 2 runs (95 atoms): 1,835 to 5,217 s each on 16 vCPUs (AMD EPYC).", "r²SCAN+rVV10 search for saddles and their ends in the DFT code, with the learned potential PET-MAD choosing the steps, 2 runs (95 atoms): 1,743 to 22,273 s each on 32 vCPUs (AMD EPYC, Intel Xeon).", "rev-vdW-DF2 single point, with a search for lower electronic states, 4 runs (64 to 95 atoms): 234 to 630 s each on 16 vCPUs (AMD EPYC, Intel Xeon).", "optB88-vdW single point, with a search for lower electronic states, 4 runs (64 to 95 atoms): 221 to 712 s each on 16 vCPUs (AMD EPYC, Intel Xeon).", "RPBE single point, with a search for lower electronic states, 4 runs (64 to 95 atoms): 198 to 1,264 s each on 16 vCPUs (AMD EPYC, Intel Xeon).", "rev-vdW-DF2 single point of a molecule in the DFT code, with a search for lower electronic states (31 atoms): 50 s on 8 vCPUs (Intel Xeon).", "optB88-vdW single point of a molecule in the DFT code, with a search for lower electronic states (31 atoms): 55 s on 8 vCPUs (Intel Xeon).", "RPBE single point of a molecule in the DFT code, with a search for lower electronic states (31 atoms): 28 s on 8 vCPUs (Intel Xeon).", "rev-vdW-DF2 single points on 3 structures in the DFT code, with a search for lower electronic states, 2 runs (95 atoms): 1,499 to 1,502 s each on 16 vCPUs (Intel Xeon).", "optB88-vdW single points on 3 structures in the DFT code, with a search for lower electronic states, 2 runs (95 atoms): 845 to 3,508 s each on 16 vCPUs (AMD EPYC, Intel Xeon).", "RPBE single points on 3 structures in the DFT code, with a search for lower electronic states, 2 runs (95 atoms): 1,189 to 3,659 s each on 16 vCPUs (Intel Xeon).", "r²SCAN+rVV10 force constants by finite differences in the DFT code, 9 runs (95 atoms): 2,406 to 9,562 s each on 16 vCPUs (AMD EPYC, Intel Xeon).", "r²SCAN+rVV10 force constants by finite differences in the DFT code (31 atoms): 2,394 s on 8 vCPUs (Intel Xeon)."]}